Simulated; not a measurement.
{"formula": "Tm2ZnS4", "space_group": "Pnma", "property": "large polarons", "method": {"name": "r²SCAN, by Fröhlich's model and Feynman's solution of it, from the band masses, the Born charges and the vibrations at Γ", "program": "our DFT code", "known_error": "In our tests on six simple semiconductors and halides, the electrons' coupling lay within 20% of the value that follows from measurements in five (listed by Devreese, arXiv:cond-mat/0004497) and was half of it in CuCl (whose measured phonon we took from memory), and holes, edges of d or f bands and compounds of Pb, Bi or Po weren't tested; none of those tests used our PAW files with 4f in the core."}, "notes": ["With 4f held in the core, the band edges are those of the other electrons, and the real crystal may have a 4f level between them.", "Masses are in electron masses, at the polar phonons' energy from each band edge, and α is the Fröhlich coupling. The model leaves out short-range forces, which can trap a carrier whatever its α.", "The remaining notes are on the crystal's structure and ground state.", "Tm is calculated as trivalent, with its 4f electrons held in the core, so their moment and levels are left out. Its PAW file is pslibrary's, regenerated with an added f projector that was set by agreement with VASP.", "Tm's empty 4f level may really lie below the conduction band, and narrow the gap.", "The gap in r²SCAN is usually too narrow, unless a real 4f level lies inside it."], "caution": "The crystal's structure or ground state is in some doubt; see the notes after the results.", "structure": {"cell": {"a": 13.311, "b": 7.748, "c": 6.253}, "sites": [["Tm", "4a", 0, 0, 0], ["Tm", "4c", 0.2345, 0.25, 0.4962], ["Zn", "4c", 0.4084, 0.25, 0.912], ["S", "4c", 0.0707, 0.25, 0.7442], ["S", "4c", 0.4099, 0.25, 0.2761], ["S", "8d", 0.1681, 0.5121, 0.2436]], "relaxed_in": "r²SCAN", "starting_structure": "a measured one from the Crystallography Open Database"}, "values": {"electron_frohlich_coupling": 1.68, "electron_polaron_binding_meV": 62, "electron_polaron_mass_m_e": 0.87, "hole_frohlich_coupling": 1.69, "hole_polaron_binding_meV": 62, "hole_polaron_mass_m_e": 0.98, "mean_longitudinal_polar_phonon_meV": 36}, "ground_state": {"method": "r²SCAN", "program": "our DFT code", "energy_above_hull_meV_per_atom": 10, "magnetic_order_without_4f_moments": "none"}, "notes_on_the_results": {"notes": ["ε∞ is 5.49 and ε₀ is 13.1, and 1/ε∞ − 1/ε₀, as a mean over directions, is 0.106. The longitudinal polar modes that screen most lie between 32 and 45 meV.", "Electrons, at Γ: the conductivity mass is 0.60, and α uses ⟨√m⟩² = 0.67, over 2 bands. Summed over the polar modes, α is 1.68, and with a mean phonon of 36 meV the length √(ħ/2mω) is 12.5 Å. The polaron is bound by 62.5 meV, and its mass is 0.87. With the band's anisotropy, the coupling adds to the polaron's mass, to first order, as α = 1.95 would in a round band. The bands' mixing, which is left out, would make the polaron heavier. By direction and band, the masses run from about 0.31 to 2.0 or more, so one mass stands for them only roughly.", "Holes, at Γ: the conductivity mass is 0.69, and α uses ⟨√m⟩² = 0.66. Summed over the polar modes, α is 1.69, and with a mean phonon of 36 meV the length √(ħ/2mω) is 12.6 Å. The polaron is bound by 62.5 meV, and its mass is 0.98. With the band's anisotropy, the coupling adds to the polaron's mass, to first order, as α = 1.92 would in a round band. By direction and band, the masses run from about 0.27 to 1.1 or more, so one mass stands for them only roughly.", "Each band within 0.12 eV of an edge is calculated out to 0.4 Å⁻¹ from it, and interpolated smoothly between the calculated directions. The conductivity mass is from the carriers' mean squared speed in those bands, by Boltzmann's weights. Their kT is set to two fifths of the phonons' energy, so that a parabolic band's current would be carried at that energy.", "For the coupling and the range of masses, a band is taken as a parabola in each direction, which understates α and the polaron's mass where it flattens further out. Where it doesn't reach the phonons' energy, the parabola is fitted where it comes nearest to that, and is rough. In the coupling, a split-off band counts by its Boltzmann factor at 300 K, or is left out if it's over 0.04 eV away and flat in some direction. A polaron's mass is the conductivity mass times the factor that Feynman's whole solution gives for the ellipsoid that best fits its band.", "The remaining notes are on the crystal's structure and ground state.", "Learned potentials relaxed some other structures of this formula and put them higher, and DFT didn't calculate them, so one may still be lower."]}, "run_times": {"this_property": ["Our DFT code, r²SCAN DFPT Γ-point phonons, permittivity and Born charges with their ground state (28 atoms, 24 k-points, 192-point k-mesh for the field's response in a reduced basis): 22 min on 16 vCPUs (AMD EPYC).", "Our DFT code, r²SCAN single point with band energies (28 atoms, 18 k-points, bands at 56 k-points): 26 s on 16 vCPUs (AMD EPYC).", "Our DFT code, r²SCAN single point with band energies, 3 runs (28 atoms, 18 k-points): from 11 s (bands at 1 k-point) to 14 s (bands at 7 k-points) on 4 vCPUs (AMD EPYC), summing to 38 s.", "Together these used 6.0 vCPU-hours."]}}